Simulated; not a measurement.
{"formula": "IrZn4Ga", "space_group": "C2/c", "property": "relaxed structure and formation energy", "method": {"name": "r²SCAN", "program": "dft", "known_error": "On alloys and other crystals with few anions or none in our tests, it missed measured formation enthalpies by 0.05 eV per atom and volumes by 1.5% on average. Its competing phases and elements may have used any of our builds. Put on one zero, their energies agreed within 0.13 meV per atom in nine of ten, but about one magnetic run in fifty ended in another state."}, "notes": ["A learned potential took the relaxation's first steps, and DFT finished it. No distortion of lower symmetry was looked for, except any that an order of spins or orbitals brings, so the crystal may be unstable against one.", "The values with spin–orbit coupling rest on a further run, with no atom moved. All the others leave it out.", "The hull is built from a list of measured and predicted phases of these elements, in the same method. Most of those were relaxed by a learned potential and then loosely by DFT, which in a few left the potential's cell as it was.", "In our tests the cohesive energies of 22 transition metals missed by 0.4 eV per atom on average, and a compound carries its elements' errors in proportion.", "The states at the Fermi level are averaged over about 0.1 eV.", "A label such as Zn1 counts that element's sites, in the structure's order.", "The formation energy is relative to fcc Ir, hcp Zn and α-Ga.", "Our list of phases has no other structure of this formula, so none was compared."], "values": {"formation_energy_eV_per_atom": -0.172, "energy_above_hull_meV_per_atom": 100, "cohesive_energy_eV_per_atom": 2.81, "band_gap_eV": 0.0, "states_at_fermi_level_per_eV_per_atom": 0.15, "unenhanced_sommerfeld_coefficient_mJ_per_K2_per_mol_of_atoms": 0.36, "density_g_per_cm3": 10.02, "volume_Å3_per_atom": 14.46, "magnetic_order": "none", "formation_energy_with_spin_orbit_eV_per_atom": -0.165, "band_gap_with_spin_orbit_eV": 0.0, "states_at_fermi_level_with_spin_orbit_per_eV_per_atom": 0.15, "dimensions_of_bonding": 3, "is_polar": false, "nearest_neighbours_Å": {"Zn–Zn": 2.47, "Ir–Ga": 2.5}, "neighbours": {"Ir": "2 Ga at 2.50 Å and 10 Zn at 2.64 to 2.87 Å", "Zn1": "7 Zn at 2.53 to 3.00 Å, 2 Ir at 2.64 and 2.74 Å and 2 Ga at 2.66 and 2.72 Å", "Zn2": "5 Zn at 2.47 to 2.92 Å, 3 Ir (1 at 2.65, 1 at 2.83 and 1 at 2.87 Å) and 3 Ga (1 at 2.73, 1 at 2.81 and 1 at 2.99 Å)", "Ga": "2 Ir at 2.50 Å and 10 Zn at 2.66 to 2.99 Å"}, "lowest_mixture_of_other_formulas": [{"formula": "Ir3Zn22", "space_group": "C2/m", "share_of_atoms": 0.568, "formation_energy_eV_per_atom": -0.185, "structure_is_by_analogy": true}, {"formula": "IrZnGa2", "space_group": "P4_2/mnm", "share_of_atoms": 0.333, "formation_energy_eV_per_atom": -0.432, "structure_is_from": "our own calculations"}, {"formula": "Ir2Zn11", "space_group": "I-43m", "share_of_atoms": 0.099, "formation_energy_eV_per_atom": -0.225, "structure_is_from": "the Materials Project"}], "energy_above_that_mixture_meV_per_atom": 100}, "structure": {"cell": {"a": 5.001, "b": 14.301, "c": 4.859, "beta": 92.99}, "sites": [["Ir", "4e", 0, 0.1396, 0.25], ["Zn", "8f", 0.2371, 0.0253, 0.6146], ["Zn", "8f", 0.2473, 0.198, 0.7588], ["Ga", "4e", 0, 0.6314, 0.25]], "relaxed_in": "r²SCAN", "before_relaxation": {"source": "a calculated one from the Alexandria database", "space_group": "C2/c", "cell": {"a": 5.054, "b": 14.513, "c": 4.931, "beta": 92.85}, "sites": [["Ir", "4e", 0, 0.1397, 0.25], ["Zn", "8f", 0.2375, 0.0247, 0.6117], ["Zn", "8f", 0.2473, 0.1973, 0.7579], ["Ga", "4e", 0, 0.6335, 0.25]]}}, "notes_on_the_results": {"notes": ["No lower state came from starting with parallel spins.", "Its electrons could fill whole bands, but these overlap the next by at least 0.77 eV."]}, "run_times": {"relaxation_and_ground_state": ["The learned potential PET-MAD, first guess at the structure, which DFT may not use (12 atoms): 11 s on 4 vCPUs (AMD EPYC).", "r²SCAN single point, 2 runs (12 atoms): 6 s (60 k-points, spin-polarised) and 23 s (192 k-points, light settings) on 4 vCPUs.", "r²SCAN single point, 3 runs (12 atoms): from 9 s (192 k-points, spin-polarised, light settings) to 18 s (525 k-points) on 16 vCPUs (Intel Xeon), summing to 45 s.", "r²SCAN relaxation, 2 runs (12 atoms): 15 s (525 k-points, 4 steps) and 17 s (216 k-points, 6 steps) on 16 vCPUs.", "r²SCAN single point with band energies, 4 runs (12 atoms, 256 k-points): from 10 s (bands at 45 k-points) to 66 s (bands at 1,264 k-points) on 16 vCPUs (Intel Xeon), summing to 2.0 min.", "r²SCAN single point with density of states (12 atoms, 108 k-points, 864-point k-mesh for the density of states): 9 s on 16 vCPUs (Intel Xeon).", "r²SCAN+SOC single point with density of states (12 atoms, 108 k-points, 864-point k-mesh for the density of states): 54 s on 16 vCPUs (Intel Xeon).", "Together these used 71 vCPU-minutes."]}}